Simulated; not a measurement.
{"formula": "Y2Ru5GeB2", "space_group": "P4/mbm", "property": "Bader charges", "method": {"name": "r²SCAN, with Bader's analysis of the density", "program": "our DFT code", "known_error": "In our tests on over 100 crystals, our DFT code's and VASP's mean charges of an element differed by 0.01 e in the median, and by about 0.3 e at most, in perchlorates, where our DFT code's match a calculation with all the electrons."}, "notes": ["Sites are numbered by element in the order of the structure's list, and are given only where an element's atoms differ by 0.05 e or more.", "A Bader charge is not an oxidation state: in a salt it's usually smaller, and in an alloy it also counts how the atoms share the space.", "Our own script averages the atoms' charges, and gives any maximum of the density on a bond between two like atoms of a non-metal or metalloid to those atoms.", "Electrons between the atoms, as in an electride, count as an atom's unless the density has a maximum there."], "values": {"mean_charges_e": {"Y": 1.61, "Ru": -0.48, "Ge": -0.04, "B": -0.4}, "charges_of_unlike_sites_e": {"Ru1": -0.41, "Ru2": -0.49}, "mean_basin_volumes_Å3": {"Y": 12.7, "Ru": 16.6, "Ge": 14.7, "B": 8.2}}, "structure": {"cell": {"a": 9.51, "c": 3.083}, "sites": [["Y", "4g", 0.1758, 0.6758, 0], ["Ru", "2c", 0, 0.5, 0.5], ["Ru", "8j", 0.0687, 0.2156, 0.5], ["Ge", "2a", 0, 0, 0], ["B", "4g", 0.3776, 0.8776, 0]], "relaxed_in": "r²SCAN", "starting_structure": "a calculated one from the Alexandria database"}, "ground_state": {"method": "r²SCAN", "program": "our DFT code", "energy_above_hull_meV_per_atom": 42, "magnetic_order": "none"}, "run_times": {"this_property": ["Our DFT code, r²SCAN single point with Bader charges (20 atoms, 324 k-points): 21 s on 16 vCPUs (AMD EPYC)."]}}